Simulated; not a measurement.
{"formula": "La3Pt4Ge2", "space_group": "C2/m", "property": "orbital make-up of the electronic states", "method": {"name": "r²SCAN, with Löwdin's projections of the states", "program": "our DFT code", "known_error": "In our tests on 61 crystals, our DFT code and VASP agreed within 0.05 eV on a centre and 1 point on a share nine times in ten, but another choice of orbitals often changes a share by 10 to 60% of itself, and typically moves a centre by 0.1 eV, or by 0.3 for an early metal's d and 0.7 for a metal's p."}, "notes": ["Our DFT code projects the states on free atoms' orbitals, made orthogonal by Löwdin's method, and our own script averages over energy, so counts and shares are approximate.", "A shell's centre is the mean energy of the middle 80% of its filled states, over all its element's atoms, and its marks are the means around their 10% and 90% points. Its count includes its share of the bonds, so a formally empty shell has one too.", "Energies are from the Fermi level, and states are counted down to −12 eV, or −17 for La 5d, Ge 4s and Ge 4p. A shell may have gaps between its marks, so its centre is a mean and needn't be a level. Weight in a distant band can pull a mark far out, and the centre too.", "Densities of states are of both spins, and are converged to about 5%, except beside narrow peaks and in dips. Those at the Fermi level are averaged over about 0.1 eV, so beside a steep edge they take in its tail.", "The rest of the states lies in shells that aren't named, such as most elements' outer s, or in no orbital, as between the atoms. Most metals' empty p shells aren't projected on, so their neighbours' counts and shares take in part of that weight.", "The d shell of La is wide enough to take in part of the neighbours' states, so its weight in the filled states and at the Fermi level can be too high.", "The f shell of La is empty in the free atom, so its count is mixed in from other states, and its weight in the filled states and at the Fermi level depends much on the projection.", "These states are calculated without spin–orbit coupling, which would split Pt 5d."], "values": {"filled_shells": {"La 5d": {"electrons_per_atom": 2.0, "centre_eV": -2.73, "lower_mark_eV": -6.5, "upper_mark_eV": -0.3}, "La 4f": {"electrons_per_atom": 0.2, "centre_eV": -2.02, "lower_mark_eV": -4.4, "upper_mark_eV": -0.2}, "Pt 5d": {"electrons_per_atom": 9.0, "centre_eV": -3.3, "lower_mark_eV": -4.7, "upper_mark_eV": -1.7}, "Ge 4s": {"electrons_per_atom": 1.4, "centre_eV": -8.89, "lower_mark_eV": -9.7, "upper_mark_eV": -3.3}, "Ge 4p": {"electrons_per_atom": 2.9, "centre_eV": -2.9, "lower_mark_eV": -5.4, "upper_mark_eV": -0.3}}, "states_at_the_fermi_level_per_eV_per_atom": 0.57, "mean_states_per_eV_per_atom_in_ranges_from_the_fermi_level": {"−1.5 to 0 eV": 0.59, "−0.3 to 0 eV": 0.72, "0 to 0.3 eV": 0.55, "0 to 1.5 eV": 0.64}, "shares_at_the_fermi_level_percent": {"Ge 4p": 31, "La 5d": 28, "Pt 5d": 22, "La 4f": 5, "Ge 4s": 2, "the rest": 12}, "states_at_the_fermi_level_per_eV_per_atom_of_its_element": {"La 5d": 0.49, "La 4f": 0.088, "Pt 5d": 0.28, "Ge 4s": 0.04, "Ge 4p": 0.78}}, "structure": {"cell": {"a": 11.297, "b": 4.349, "c": 8.686, "beta": 105.08}, "sites": [["La", "2a", 0, 0, 0], ["La", "4i", 0.3337, 0, 0.3279], ["Pt", "4i", 0.0575, 0, 0.3818], ["Pt", "4i", 0.2854, 0, 0.9309], ["Ge", "4i", 0.3908, 0, 0.7144]], "relaxed_in": "r²SCAN", "starting_structure": "a calculated one from the Alexandria database"}, "ground_state": {"method": "r²SCAN", "program": "our DFT code", "energy_above_hull_meV_per_atom": 30, "magnetic_order": "none"}, "notes_on_the_results": {"notes": ["Within 1.5 eV of the Fermi level the density of states, per eV and atom and averaged over about 0.1 eV, is highest (0.81) at +1.15 eV. Within 1.5 eV of the Fermi level it is lowest (0.37) at −1.15 eV."]}, "run_times": {"this_property": ["Our DFT code, r²SCAN single point with density of states (9 atoms, 405 k-points, 2,048-point k-mesh for the density of states): 59 s on 16 vCPUs (AMD EPYC)."]}}